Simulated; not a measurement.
{"formula": "CdIn2Se4", "space_group": "I-42m", "property": "dielectric response", "method": {"name": "r²SCAN perturbation theory for the field, and r²SCAN+rVV10 finite displacements for the vibrations, at 0 K", "program": "dft", "known_error": "In our tests against measurements, in r²SCAN, electronic permittivities of main-group and closed-shell compounds were typically 4% too high (65 crystals), and static ones under 20 were 4% off (85, mostly measured at room temperature)."}, "notes": ["In our tests on crystals that have gaps under 1.5 eV and no Pb or Bi, the electronic permittivity was up to 40% off.", "The indices and the reflectance, at normal incidence, hold well below the gap and above the vibrations, and the polarisability is by Clausius and Mossotti's relation. A single permittivity is a mean over directions, and the single index and the reflectance follow from the mean electronic permittivity. The principal indices are listed lowest first, and the birefringence is their spread.", "Tensors have x along a and y in the plane of a and b, and a Born tensor is that of the atom at its site's listed position, with a row for each direction of the field.", "The listed frequencies are harmonic, at Γ and transverse, with each degenerate set given once. Stability away from Γ wasn't calculated.", "The static permittivity is for a cell that keeps its shape, so it leaves out any part from a piezoelectric strain.", "The remaining notes are on the crystal's structure and ground state.", "The gap in r²SCAN+rVV10 is typically 20 to 30% too narrow, by our tests."], "caution": "Some of these results are doubtful; see the notes after them.", "values": {"static_permittivity": 10.3, "electronic_permittivity": 6.8, "ionic_permittivity": 3.51, "refractive_index": 2.61, "principal_refractive_indices": [2.579, 2.622, 2.622], "birefringence": 0.042, "reflectance_below_the_gap": 0.199, "electronic_polarisability_Å3_per_formula_unit": 31.2, "static_permittivity_tensor": [[10.4, 0, 0], [0, 10.4, 0], [0, 0, 10.1]], "electronic_permittivity_tensor": [[6.87, 0, 0], [0, 6.87, 0], [0, 0, 6.65]], "born_charges_e": [{"site": "Cd", "mean": 2.22, "tensor": [[2.04, 0, 0], [0, 2.04, 0], [0, 0, 2.57]]}, {"site": "In", "mean": 2.8, "tensor": [[2.98, -0.48, 0], [0.48, 2.98, 0], [0, 0, 2.43]]}, {"site": "Se", "mean": -1.95, "tensor": [[-2.0, 0.64, -0.36], [0.64, -2.0, -0.36], [-0.3, -0.3, -1.86]]}], "infrared_active_frequencies_cm-1": [55, 79, 83, 169, 169, 195, 197, 215], "permittivity_that_each_adds": [0.22, 0.54, 0.07, 0.96, 0.21, 0.94, 0.15, 0.42], "other_optical_frequencies_cm-1": [65, 133, 182, 184, 218], "highest_polar_longitudinal_frequency_cm-1": 237}, "structure": {"cell": {"a": 5.789, "c": 11.852}, "sites": [["Cd", "2a", 0, 0, 0], ["In", "4d", 0, 0.5, 0.25], ["Se", "8i", 0.2226, 0.2226, 0.3845]], "relaxed_in": "r²SCAN+rVV10", "starting_structure": "a calculated one from the Materials Project"}, "ground_state": {"method": "r²SCAN+rVV10", "program": "dft", "energy_above_hull_meV_per_atom": 0, "magnetic_order": "none"}, "notes_on_the_results": {"notes": ["The least direct gap is only 1.20 eV in r²SCAN+rVV10, whose gaps are usually too narrow, so the electronic permittivity and the figures that grow with it may be too large. In our tests r²SCAN's ε∞ was 7% above measurement in GaAs, but 29% in Cu₂O, whose band edge has d states.", "Of the 3.51 that the ions add to the mean permittivity, 0.96 comes from the vibration at 169 cm⁻¹ (kinetic energy 45% Se, 40% Cd and 15% In), 0.94 from that at 195 cm⁻¹ (57% Se and 43% In) and 0.54 from that at 79 cm⁻¹ (60% Cd and 36% Se). The lowest vibration that adds 0.1 or more is at 55 cm⁻¹ (37% Se, 35% Cd and 28% In), and adds 0.22. The polar vibrations' mean frequency, weighted by what each adds and taken over inverse squares, is 119 cm⁻¹.", "The lowest optical vibration's kinetic energy is 37% Se, 35% Cd and 28% In, and the highest one's 69% Se and 31% In."]}, "run_times": {"this_property": ["r²SCAN+rVV10 finite-difference Γ-point phonons with their ground state (7 atoms, 147 k-points): 88 s on 4 vCPUs (AMD EPYC 9R45).", "r²SCAN DFPT permittivity and Born charges with their ground state (7 atoms, 147 k-points, further k-points of its own for the field's response): 3.1 min on 4 vCPUs (Intel Xeon Platinum 8259CL).", "Together these used 18 vCPU-minutes."]}}